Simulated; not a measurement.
{"formula": "Ga2O3", "space_group": "C2/m", "property": "point defect", "of": {"defect": "interstitial Al"}, "method": {"name": "r²SCAN supercell at one k-point, searched from several starting structures in PBEsol, corrected for its size, and set against HSE06's band edges, with the energies of the states that are stable or nearly so from a larger supercell of 160 atoms", "program": "VASP 6.6.1, with our DFT code for the band edges and the permittivity, and pydefect 0.10.1 for the correction", "known_error": "This sort of defect wasn't checked systematically, but donors' levels deeper than 0.1 eV were 0.4 eV from measured ones on average, and anion vacancies' 0.6 eV; formation energies were 0.5 eV off for Schottky and Frenkel pairs, nearly all in halides, and a like calculation of neutral oxygen vacancies was 0.8 eV off; those tests had no larger supercell."}, "notes": ["Charges from +3 to +1 were calculated, in a supercell of 80 atoms whose images lie 9.5 Å apart. There, at one mean-value k-point, away from Γ, VASP relaxed 24 defect structures with PBEsol, and then, with r²SCAN, the best at each charge that the defect held. A relaxation stops, often at its first step in the second functional, once it is predicted to gain under 4 meV more in the first or 8 meV in the second, and that gain is counted. One that runs out of steps may have up to 50 meV left. The size correction (after Kumagai and Oba) uses a static permittivity of 10.0 to 12.4 by axis.", "The remaining notes are on the crystal's structure and ground state.", "The gap in r²SCAN is typically 20 to 30% too narrow, by our tests."], "caution": "Some of these results are doubtful; see the notes after them.", "values": {"host_band_gap_eV": 4.18, "stable_charges": [3, 2], "further_charges_may_be_stable": true, "transition_levels": [{"charges": "+3/+2", "above_valence_band_eV": null, "below_conduction_band_eV": null}], "formation_energy_with_fermi_level_at_valence_band_top_eV": {"+3": -6.06, "+2": null}, "formation_energy_with_fermi_level_in_mid_gap_eV": 0.2, "growth_for_these_energies": {"favours_the_defect": "most", "chemical_potentials_from_elements_at_0_K_eV": {"Al": -3.23}, "in_equilibrium_with": ["solid GaO from our own calculations", "solid Al₂O₃ from the Materials Project"]}}, "structure": {"cell": {"a": 12.255, "b": 3.039, "c": 5.808, "beta": 103.81}, "sites": [["Ga", "4i", 0.0905, 0, 0.2948], ["Ga", "4i", 0.3413, 0, 0.1855], ["O", "4i", 0.1642, 0, 0.6092], ["O", "4i", 0.1733, 0, 0.0635], ["O", "4i", 0.4963, 0, 0.7562]], "relaxed_in": "r²SCAN", "starting_structure": "a measured one from the Crystallography Open Database"}, "ground_state": {"method": "r²SCAN", "program": "our DFT code", "energy_above_hull_meV_per_atom": 0, "magnetic_order": "none"}, "notes_on_the_results": {"notes": ["Aligned by the mean electrostatic potential, HSE06's valence-band top lies 0.85 eV below r²SCAN's, and its conduction-band bottom 0.33 eV above r²SCAN's, whose gap is 3.00 eV with the supercell's settings. Unless it is said below, a deep level stays put while those edges move, so its depth changes by that edge's shift.", "With r²SCAN, VASP also relaxed the states that are stable or nearly so in a larger supercell, of 160 atoms whose images lie 12.2 Å apart, and corrected them likewise. That changed their energies by +0.17 eV at +3. The results include those changes, while the structures and any other state's energy are the first cell's. Counting from the valence-band top, the first cell alone gave (+3/+2) not settled; (+2/+1) not settled; (+1/0) not settled. A still larger cell might move the formation energy by up to as much again, either way.", "The level (+3/+2) isn't settled: at a charge of +2, no state was found that holds its electron, but with a calculated band mass of 0.26 free-electron masses that would be bound too tightly for a hydrogen-like model. It isn't known whether the defect can turn negative.", "At a charge of +3, it has 6 O at 1.82 to 2.10 Å, and one Ga atom has moved 1.5 Å away from it.", "From its element at 0 K, whatever else that would form, it costs 3.23 eV less.", "These further numbers aren't settled. By r²SCAN's own states, at +3, +2 and +1, the metastable (+2/+1) lies 0.70 eV below the conduction-band bottom, and (+3/+2) lies 1.25 eV inside the conduction band.", "Whether a charge more negative than +2 is stable isn't known, since that turns on an energy that this method can't give.", "These numbers aren't settled, and are only for information. With the Fermi level at the valence-band top, the formation energy came out at −2.13 eV or less at a charge of +2, 1.92 eV or less at +1 and 6.07 eV or less at 0. A bound isn't a run's energy, but that of the next charge with a weakly bound carrier added.", "O₂ is taken as no richer than at 1000 K and 1 bar, and all else is at 0 K. With the Fermi level less than 2.02 eV above the valence-band top its energy is below zero, so it would form until it had pushed the Fermi level back.", "The size correction reaches 1.9 eV in the first supercell, so the energy at a charge of +3 is less sure. Only its likeliest places were calculated, so a lower one may have been missed. Only the nearest neighbours are listed, so longer bonds may be left out. HSE06 often makes so wide a gap too narrow, by a few tenths of an eV or, in the widest, by over 2 eV, so levels may lie further from one edge or both than is given, and one just inside the true gap may be missed. The edges' error also passes into the formation energies of charged states, and of those with a shallow or localised carrier.", "This defect has settled charges or levels only in r²SCAN, so no other functional confirms them.", "Across a series of dopants between the atoms in this crystal, r²SCAN, HSE06 and DD-RSH-CAM mostly agree on the trend of the levels that all three give as values. Among 9 dopants, 30 pairs of those levels have the same charges and lie at least 5% of the gap apart in some functional, and all three put 28 of these pairs in the same order. That leaves out any level that one of them doesn't settle, on which they may agree less. On whether a dopant can turn positive, negative, both or neither anywhere in the gap, they agree for 9 of the 9 whose stable charges all three give."]}, "run_times": {"this_property": ["Our DFT code, r²SCAN single point (10 atoms, 96 k-points): 14 s on 4 vCPUs (Intel Xeon).", "Our DFT code, HSE06 single point with band energies (10 atoms, 72 k-points, bands at 5 k-points): 32 s on 16 vCPUs (Intel Xeon).", "Our DFT code, r²SCAN single point with band energies (10 atoms, 200 k-points, bands at 4 k-points): 5 s on 4 vCPUs (Intel Xeon).", "Our DFT code, r²SCAN DFPT Γ-point phonons, permittivity and Born charges with their ground state (10 atoms, 96 k-points, further k-points of its own for the field's response): 20 s on 16 vCPUs (Intel Xeon).", "pydefect, finite-size charge corrections, 28 runs: 2 to 4 s each on 4 vCPUs (AMD EPYC), summing to 65 s.", "Its runs, timed or not, include those on the perfect crystal, and any on an element, but not those behind its hull of competing phases."]}}